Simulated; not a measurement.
{"property": "core-level binding energies and their shifts (XPS)", "surface": "Ru(0001), with a quarter layer of O in hcp hollows (2×2)", "species": "GaMe3 (trimethylgallium), after a reaction on the surface. It is split into CH3Ga (bonded to the surface's Ru) and 2 × CH3 (bonded to the surface's Ru). Within the adsorbate 2 Ga–C bonds opened.", "structure_from": "r²SCAN+rVV10 in our DFT code relaxed it, after a search with a learned potential. That search was for the whole adsorbate and met this product on the way, so other products may lie lower, and the barrier to it wasn't calculated. In that functional it lies at -2.36 eV from the clean slab and the free adsorbate.", "series": ["Core levels of the products of the adsorption of compounds of Ga on Ru(0001), with a quarter layer of O in hcp hollows (2×2), changing the ligands", "Core levels of the products of the adsorption of the compounds MMe3 on Ru(0001), with a quarter layer of O in hcp hollows (2×2), changing the central atom M", "Core levels of the products of the adsorption of GaMe3 on metals with adsorbed O, changing the metal, with its usual cover of O", "Core levels of the products of the adsorption of GaMe3 on the metals, nitrides and oxides that meet in selective deposition, changing the surface", "Core levels of the products of the adsorption of GaMe3 on Ru(0001), changing how the surface is ended"], "slab": "The slab was cut from the bulk crystal, with 4 atomic layers. The lowest 2 are held at the bulk's places. Here its cell has 64 Ru, 4 O, Ga, 3 C and 9 H in all, on 1.01 nm², which makes 0.99 of the added species per nm².", "definition": "A binding energy is the energy that takes one electron out of that atom's core shell, with the other electrons relaxed and the nuclei held, as in the main line of an X-ray photoelectron spectrum (XPS). It counts from the Fermi level. For a shift from a gas, the clean face's work function is added. A shift is this line less the other, so that a positive one is a higher binding energy. Its initial-state part is the change in the depth of the shell's Kohn–Sham level without a hole, and its final-state part is the rest, which is negative where the hole is better screened. Satellites, multiplets and vibrations are left out.", "method": "Plane-wave PAW DFT in VASP 6.6.1, in r²SCAN, RPBE and PBEsol, all on that one structure, with a cutoff of 450 eV, real-space projectors, Gaussian smearing of 0.15 eV, a shifted 3×3 mesh, and the Coulomb kernel cut off across the vacuum. The PAW files are Ru, O, Ga_d, C and H. Each energy is the difference of two self-consistent total energies, with and without the hole (ΔSCF). The hole is spherical and has no spin, and the rest of the core is frozen. The runs have no spin. The electron goes to the Fermi level. Our own classical correction, for a charge and its mirror image with the calculated dipole, takes out the repulsion of the hole's periodic images. Charges are Bader's, from critic2, and count the hole's own. They're only a rough guide to a shift, since a hole makes its atom's basin swell, and the border between two atoms of one element moves easily. So a species' gain of Bader electrons overstates what the hole draws from the slab, most of all where its atom is bonded to the surface. A bond here is a distance within about 0.4 Å of the sum of two covalent radii.", "scale": "The calculation gives only differences, so each functional is made to match one measured line of each element, which no shift depends on: Ga 2p3/2 at 1116.4 eV from the Fermi level in gallium (as given by the X-Ray Data Booklet); C 1s at 290.84 eV in CH4 gas (as given by Wang and Chong, 2025); Ru 3d5/2 at 280 eV from the Fermi level in ruthenium (as given by the X-Ray Data Booklet).", "known_errors": "Our lab check was on faces of metals, clean and with atoms or small molecules. r²SCAN missed 19 measured shifts of the substrate's own top atoms by 0.07 eV on average, or 20% of their mean size (RPBE by 0.06 eV and PBEsol by 0.06 eV), and by 0.1 at most, and had the right sign in 15 of the 15 of 0.2 eV or more. It missed 34 binding energies by 0.20 eV on average, or 0.05% (RPBE by 0.26 eV and PBEsol by 0.27 eV), and by 0.7 at most. In a change of those from one species or surface to another it missed by 0.29 eV, or 23% of the changes' mean size. That met our own marks. It had no case like this one, with such a species on this sort of substrate, so these values' errors may be larger. The scale of Ga is set in a metallic crystal, and carries over to other materials less well. On such scales r²SCAN's binding energies of gases were off from measurements by -0.1 to +0.1 eV for Sn, -1.2 to -0.3 eV for Ti, -1.1 to -0.3 eV for Cr, +0.3 to +0.4 eV for Fe and +0.2 to +0.9 eV for Co (at most 0.3%), and no other element was tested. A distance between such a line and another element's has that error too, and shifts between like compounds should be surer. On the molecules by which we chose the PAW files, r²SCAN's shifts differed on average from those of all-electron PySCF, whose whole core relaxes, by 0.04 eV for Ga (2%; 4 molecules; 0.29 eV in the final-state part alone), 0.05 eV for C (1%; 10 molecules; 0.03 eV in the final-state part alone) and 0.34 eV for Ru (5%; 3 molecules; 0.07 eV in the final-state part alone). In tests on Al, Cu or Ru, a line moved by 0.02 eV on average and 0.07 at most with the holes twice as far apart, at the same coverage (6 holes, in PBEsol); by 0.01 eV on average and 0.02 at most with a finer k-mesh (6 holes, in PBEsol); by 0.04 eV on average and 0.14 at most with a cutoff of 600 eV and exact projectors (6 holes, in r²SCAN). At the top of a tall species the holes' distance moved one by 0.11 eV. No thicker slab of a metal was tested. No shift of a surface species from a free molecule was checked against measurements, and such a one also has the error of the face's vacuum level. The lines are for this coverage, and include the field of the species in the other cells. In three PBEsol tests outside metals, a quarter of the coverage moved a line by 0.14 to 0.37 eV, or 14 to 27% of the species' change to the vacuum level. A line also depends on its structure: bonds 0.02 Å shorter moved one molecule's Hf 4f by 0.22 eV.", "substrate": {"about": "Its own lines are of a hole in a supercell of 96 atoms of the bulk crystal, at the slab's calculated lattice. The scales' crystals have lattices of their own, so even a pure metal's line can differ a little from the one that sets its scale.", "binding_energy_eV": {"Ru 3d5/2": {"r²SCAN": 279.99, "RPBE": 280.0, "PBEsol": 279.99}}, "clean_face's_work_function_eV": {"r²SCAN": 5.21, "RPBE": 5.02, "PBEsol": 5.3}, "work_function_with_the_species_in_r²SCAN_eV": 4.73}, "lines": [{"line": "Ga 2p3/2", "atom": "Ga1", "which_is": "Ga in CH3Ga, bonded to C, and to 3 Ru of the surface", "atoms_like_it_with_itself": 1, "bond_lengths_ang": {"C": [1.94], "surface Ru": [2.51, 2.52, 2.55]}, "height_over_the_clean_face's_outermost_heavy_atom_ang": 0.9, "binding_energy_eV": {"r²SCAN": 1116.22, "RPBE": 1116.23, "PBEsol": 1116.2}, "shifts": [{"from": "free GaMe3's Ga bonded to 3 C", "eV": {"r²SCAN": -1.73, "RPBE": -1.75, "PBEsol": -1.57}, "initial-state_part_in_r²SCAN_eV": 1.66, "final-state_part_in_r²SCAN_eV": -3.39}], "in_r²SCAN": {"bader_charge_without_and_with_the_hole_e": [0.8, 0.72], "species'_gain_of_bader_electrons_with_the_hole": 1.05, "correction_for_the_hole's_images_already_included_eV": 0.0}}, {"line": "C 1s", "atom": "C2", "which_is": "C in CH3, bonded to 3 H, and to Ru of the surface", "atoms_like_it_with_itself": 2, "bond_lengths_ang": {"H": [1.09, 1.09, 1.09], "surface Ru": [2.14]}, "height_over_the_clean_face's_outermost_heavy_atom_ang": 1.0, "binding_energy_eV": {"r²SCAN": 282.42, "RPBE": 282.55, "PBEsol": 282.58}, "shifts": [{"from": "free GaMe3's C bonded to 3 H and Ga", "eV": {"r²SCAN": -1.95, "RPBE": -1.99, "PBEsol": -1.79}, "initial-state_part_in_r²SCAN_eV": 0.98, "final-state_part_in_r²SCAN_eV": -2.93}], "in_r²SCAN": {"bader_charge_without_and_with_the_hole_e": [-0.24, -1.14], "species'_gain_of_bader_electrons_with_the_hole": 0.73, "correction_for_the_hole's_images_already_included_eV": -0.02}}, {"line": "C 1s", "atom": "C3", "which_is": "C in CH3Ga, bonded to 3 H and Ga", "atoms_like_it_with_itself": 1, "bond_lengths_ang": {"H": [1.09, 1.09, 1.09], "Ga": [1.94]}, "height_over_the_clean_face's_outermost_heavy_atom_ang": 2.8, "binding_energy_eV": {"r²SCAN": 283.66, "RPBE": 283.76, "PBEsol": 283.76}, "shifts": [{"from": "free GaMe3's C bonded to 3 H and Ga", "eV": {"r²SCAN": -0.71, "RPBE": -0.78, "PBEsol": -0.62}, "initial-state_part_in_r²SCAN_eV": 1.42, "final-state_part_in_r²SCAN_eV": -2.13}], "in_r²SCAN": {"bader_charge_without_and_with_the_hole_e": [-0.43, -1.21], "species'_gain_of_bader_electrons_with_the_hole": 0.81, "correction_for_the_hole's_images_already_included_eV": -0.16}}, {"line": "Ru 3d5/2", "atom": "Ru4", "which_is": "surface Ru bonded to O and 9 Ru, and to Ga of the species", "atoms_like_it_with_itself": 3, "bond_lengths_ang": {"O": [2.02], "Ru": "2.60 to 2.82", "species Ga": [2.55]}, "height_over_the_clean_face's_outermost_heavy_atom_ang": -1.1, "binding_energy_eV": {"r²SCAN": 279.88, "RPBE": 279.88, "PBEsol": 279.89}, "shifts": [{"from": "the substrate's own line", "eV": {"r²SCAN": -0.11, "RPBE": -0.11, "PBEsol": -0.1}, "initial-state_part_in_r²SCAN_eV": -0.06, "final-state_part_in_r²SCAN_eV": -0.05}], "in_r²SCAN": {"bader_charge_without_and_with_the_hole_e": [0.15, -0.15], "correction_for_the_hole's_images_already_included_eV": 0.0}}, {"line": "Ru 3d5/2", "atom": "Ru5", "which_is": "surface Ru bonded to 9 Ru, and to C of the species", "atoms_like_it_with_itself": 2, "bond_lengths_ang": {"Ru": "2.59 to 2.71", "species C": [2.14]}, "height_over_the_clean_face's_outermost_heavy_atom_ang": -1.2, "binding_energy_eV": {"r²SCAN": 279.63, "RPBE": 279.65, "PBEsol": 279.66}, "shifts": [{"from": "the substrate's own line", "eV": {"r²SCAN": -0.37, "RPBE": -0.34, "PBEsol": -0.33}, "initial-state_part_in_r²SCAN_eV": -0.32, "final-state_part_in_r²SCAN_eV": -0.05}], "in_r²SCAN": {"bader_charge_without_and_with_the_hole_e": [0.14, -0.2], "correction_for_the_hole's_images_already_included_eV": 0.0}}], "agreement_of_the_functionals": {"shifts_whose_sign_they_agree_on": 5, "shifts_whose_sign_they_disagree_on": 0, "their_mean_span": "0.12 eV, or 12% of the shifts' mean size"}, "clean_face's_top_atoms'_binding_energies_in_r²SCAN_eV": ["Ru bonded to O and 9 Ru, 1.1 Å deep: 280.10", "Ru bonded to 9 Ru, 1.2 Å deep: 279.49", "Ru bonded to 12 Ru, 3.2 Å deep: 280.20"], "structure": {"about": "In Å, with z along the outward normal. The atoms with lines are numbered, and the rest of the species and the slab's nearest atoms follow.", "cell_ang": [[10.788, 0.0, 0.0], [-5.394, 9.343, 0.0], [0.0, 0.0, 21.0]], "atoms": ["Ga1 0.00 0.00 0.00", "C2 -2.84 -1.69 0.09", "C3 -0.01 -0.01 1.94", "Ru4 -0.01 -1.56 -2.01", "Ru5 -2.71 -1.62 -2.05", "C 2.81 -1.69 0.09", "H 3.70 -2.21 0.42", "H 1.93 -2.21 0.48", "H 2.84 -0.67 0.48", "H -0.03 -1.04 2.29", "H -0.90 0.52 2.30", "H 0.89 0.49 2.31", "H -3.73 -2.22 0.42", "H -1.95 -2.21 0.48", "H -2.86 -0.67 0.47", "O -0.01 -3.22 -0.86", "Ru 2.69 -1.62 -2.05", "O -5.40 -3.20 -0.92", "Ru 1.31 0.72 -2.02", "Ru -1.33 0.71 -2.02", "O -2.76 1.53 -0.86", "O -8.04 1.53 -0.85", "Ru -2.71 -3.18 -4.11", "Ru -4.07 -0.83 -4.10", "Ru -1.34 -0.83 -4.12", "Ru 1.32 -0.83 -4.12", "Ru -0.01 -3.18 -4.17", "Ru -3.97 -4.01 -2.03", "Ru -5.41 -1.52 -2.02", "Ru -1.43 -3.99 -2.02", "Ru -4.14 0.68 -2.02", "Ru 1.41 -4.00 -2.02", "Ru 3.95 -4.01 -2.03", "Ru -6.67 0.68 -2.02"]}, "run_times": ["the ground state of a slab in VASP, in PBEsol and then RPBE and then r²SCAN (81 atoms): 1,451 s on 16 vCPUs (Intel Xeon).", "a core hole of a slab in VASP, in PBEsol and then RPBE and then r²SCAN, 5 runs (81 atoms): 1,128 to 1,990 s each on 16 vCPUs (AMD EPYC, Intel Xeon)."]}